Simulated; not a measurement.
{"formula": "Ni6AlSb", "space_group": "P4/mmm", "property": "Bader charges", "method": {"name": "r²SCAN, with Bader's analysis of the density", "program": "our DFT code", "known_error": "In our tests on over 100 crystals, our DFT code's and VASP's mean charges of an element differed by 0.01 e in the median, and by about 0.3 e at most, in perchlorates, where our DFT code's match a calculation with all the electrons."}, "notes": ["Sites are numbered by element in the order of the structure's list, and are given only where an element's atoms differ by 0.05 e or more.", "A Bader charge is not an oxidation state: in a salt it's usually smaller, and in an alloy it also counts how the atoms share the space.", "Our own script averages the atoms' charges, and gives any maximum of the density on a bond between two like atoms of a non-metal or metalloid to those atoms.", "Electrons between the atoms, as in an electride, count as an atom's unless the density has a maximum there.", "The values leave out spin–orbit coupling."], "caution": "The crystal's structure or ground state is in some doubt; see the notes after the results.", "values": {"mean_charges_e": {"Ni": -0.4, "Al": 2.0, "Sb": 0.38}, "charges_of_unlike_sites_e": {"Ni1": -0.51, "Ni2": -0.16, "Ni3": -0.42}, "mean_basin_volumes_Å3": {"Ni": 12.2, "Al": 5.3, "Sb": 15.7}}, "structure": {"cell": {"a": 3.614, "c": 7.193}, "sites": [["Ni", "1a", 0, 0, 0], ["Ni", "1b", 0, 0, 0.5], ["Ni", "4i", 0, 0.5, 0.2389], ["Al", "1c", 0.5, 0.5, 0], ["Sb", "1d", 0.5, 0.5, 0.5]], "relaxed_in": "r²SCAN", "starting_structure": "a calculated one, made by putting other elements into a structure from the Materials Project or the Crystallography Open Database and relaxing it with the learned potential PET-OMat"}, "ground_state": {"method": "r²SCAN", "program": "our DFT code", "energy_above_hull_meV_per_atom": 9, "magnetic_order": "antiferromagnetic", "kind_of_order_is_decided_in_this_method": false}, "notes_on_the_results": {"notes": ["The remaining notes are on the crystal's structure and ground state.", "The magnetic order is undecided, since the lowest states are too close to rank with confidence. DFT often gives a metal weak moments that the real one lacks, so this one's may not be real."]}, "run_times": {"this_property": ["Our DFT code, r²SCAN single point with Bader charges (16 atoms, 484 k-points, spin-polarised): 32 s on 16 vCPUs (AMD EPYC)."]}}